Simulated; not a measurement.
{"formula": "NbAlB4", "space_group": "Immm", "property": "optical response and colour of a metal", "method": {"name": "r²SCAN", "program": "dft", "known_error": "In our tests on 21 metals, its reflectance near 633 nm missed the measured one by 4 percentage points in the median, but by 19 to 28 in copper, TiN and AuAl₂, and in an earlier test by 38 in VN."}, "notes": ["The spectrum is that of independent particles, without local fields or spin–orbit coupling. The free electrons' damping isn't calculated, but taken as 0.1 eV. The transitions between bands are smeared by 0.1 eV, and their lifetimes, which would smooth peaks and dips, are left out.", "A reflectance is a flat surface's at normal incidence, and the colour is that of its mirror reflection in daylight. They and ε are means over polarisations. The film is free-standing and has that mean ε, and the sunlight is AM1.5G. The sphere is far smaller than the wavelength, and a value for a range is a mean over photon energy. The dip is the lowest clear local minimum from 390 to 750 nm, and its place is only rough.", "The lowest plasmon is taken as the first energy at which ε₁ rises through zero with an ε₂ under 2, or under 5 if that zero is sharp. The strongest peak of energy loss can lie far higher. Over 8 eV ε₁ often grazes zero, so the plasmon can be many eV wide, and another zero could have counted. Its energy hasn't been tested against measurement."], "values": {"unscreened_plasma_energy_of_free_electrons_eV": 5.09, "least_unscreened_plasma_energy_over_polarisations_eV": 4.78, "polarisation_of_plasmon_and_onset": "along c", "lowest_plasmon_eV": 21.68, "interband_onset_eV": null, "reflectance_percent": {"450 nm": 43, "550 nm": 46, "633 nm": 48, "650 nm": 49}, "permittivity_at_633_nm": {"ε1": 1.0, "ε2": 16}, "dip_in_reflectance": {"wavelength_nm": 400, "reflectance_percent": 40}, "interband_ε2": {"0.5 eV": 32, "0.75 eV": 30, "1 eV": 28, "1.25 eV": 25, "1.5 eV": 22, "2 eV": 15, "3 eV": 12, "5 eV": 13}, "colour_CIELAB": {"L*": 73, "a*": 0, "b*": 4, "C*": 4}, "sunlight_absorbed_by_an_opaque_piece_percent": 45, "daylight_through_a_10_nm_film_percent": 30, "width_of_hyperbolic_range_eV": 0.0, "absorption_of_a_small_sphere_in_water_um2_per_um3": {"400 to 700 nm": 15, "700 to 1350 nm": 6.2}, "mean_interband_ε2_from_800_to_2500_nm": 27}, "structure": {"cell": {"a": 2.999, "b": 5.189, "c": 6.879}, "sites": [["Nb", "2a", 0, 0, 0], ["Al", "2c", 0.5, 0.5, 0], ["B", "8l", 0, 0.3352, 0.2452]], "relaxed_in": "r²SCAN", "starting_structure": "a calculated one from the Alexandria database"}, "ground_state": {"method": "r²SCAN", "program": "dft", "energy_above_hull_meV_per_atom": 33, "magnetic_order": "none"}, "notes_on_the_results": {"notes": ["The free electrons' plasma energy is 5.09 eV (4.8 along a, 5.1 along b and 5.4 along c). The plasmon is given for light polarised along c, where the crystal conducts best. That polarisation's ε₁ first rises through zero at 2.04 eV, but with an ε₂ of 18 that is too damped to count as a plasmon. The lowest zero that is sharp, or has little loss, is the plasmon at 21.68 eV.", "Up to 8 eV, the mean ε₂ of the transitions between bands has a local peak of 13 at 4.7 eV. For light polarised along c, the ε₂ of the transitions between bands is already over 1 at 0.3 eV, the lowest energy that is looked at, so no onset is given. A clear window, in which it stays under 1 just above the plasmon, is looked for only where the plasmon lies under 5 eV.", "At 633 nm, by axis, ε is 3.9 + 12i along a, 0.02 + 16i along b and −0.87 + 19i along c. Depending on the polarisation, it reflects 40% along a, 51% along b and 54% along c, a contrast of 14 points.", "The absorption of a small sphere of it in water has no strong, clear peak between 0.5 and 5 eV, but rises to 32 μm² per μm³ by 5 eV. The sphere's plasmon needs ε₁ near −3.5 and a small ε₂.", "From 5.58 eV to 7.32 eV, ε₁ is negative for one polarisation and positive for another, and that is the widest of several such stretches. But to count as hyperbolic it has to be larger in size than ε₂ in both, and no such range is 0.05 eV wide. Within that stretch it comes nearest at 6.59 eV, where ε is 1.7 + 12i along a, 0.71 + 13i along b and −1.7 + 11i along c.", "The remaining notes are on the crystal's structure and ground state.", "Another structure of this formula, one from OQMD in space group P6/mmm, lies 11 meV per atom below the crystal."]}, "run_times": {"this_property": ["r²SCAN single point with independent-particle optics (6 atoms, 1,215 k-points, 40 bands, k·p interpolation between the k-points): 39 s on 4 vCPUs (AMD EPYC)."]}}